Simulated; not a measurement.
{"material": "Hf0.5Zr0.5O2 with Ti on 12.5% of the cation sites, as a (111) film at +2% biaxial strain", "series": ["Hf0.5Zr0.5O2 with n Ti on cation sites, in a cell of 32 formula units, as a (111) film at +2% strain: the number n changes", "Hf0.5Zr0.5O2 with 4 X on cation sites, in a cell of 32 formula units, as a (111) film at +2% strain: the element X changes", "Hf0.5Zr0.5O2 with 4 Ti on cation sites, in a cell of 32 formula units, as a (111) film: the strain changes", "Fluorite oxides with 4 Ti on cation sites, in a cell of 32 formula units, as a (111) film at +2% strain: the host changes"], "method": "Plane-wave PAW DFT in our DFT code, with static nuclei, in a neutral periodic cell of 32 formula units, Hf14Zr14Ti4O64. Structures were searched with the learned potential PET-MAD, which also proposed the steps, and relaxed on r²SCAN+rVV10's forces at the k-point (¼, ¼, ¼). Values in r²SCAN, PBEsol and LDA are each relaxed again in that functional, on its own lattice, and HSE06's are single points on the r²SCAN+rVV10 structures. Energies, gaps and charges are taken on four k-points that include Γ, after a search for lower electronic states, which also tries spin in the main method, and in the others if the gap is narrow. A gap is between the last filled and the first empty level there, a defect's included. The smooth cutoff is centred at 570 eV, or 510 eV in HSE06. The film is a bulk cell with no surfaces, whose plane is held at this strain from the same composition's stress-free polar phase (positive is tensile). It can stretch and shear out of that plane. The polar phase's long axis is a, its polar and spacer layers alternate along b, and its polar axis is c. Space groups are those of the pure oxides. The starting state was tested for a plateau by relaxing its atoms further, towards 0.001 eV/Å, and then its cell if they moved, and any fall of over 0.5 meV per formula unit was kept. The reversed states and any minimum on a route weren't tested so. The cations are in one fixed quasi-random arrangement. Coordinations are Hoppe's effective ones, with their weighted bond lengths. The dopants' and vacancies' sites aren't searched again in the reversed state, so it can differ in energy. Uniform reversal is a climbing elastic band on which the rows of anions along c are held in step, as is the ions' net shift along a and b. The atoms are otherwise free. A barrier is its top over the starting state. That top wasn't tested for a second unstable direction, so a lower way may lie beside it. The polarisation is half the charge that a reversal moves along c, by Berry phases. Those phases, and the images' and the reversed state's energies, are at (¼, ¼, ¼). The steepest slope is the field along c at which the band's own path would run downhill throughout. Nothing is relaxed in a field, so it only estimates the intrinsic coercive field. Real films switch by nuclei and moving walls, at lower fields. The free path holds no atoms, and its barrier depends on the cell's size. It was searched with PET-MAD, on which its way between the saddles rests. The other methods have only the saddle that is highest in the main one.", "known_errors": ["The checks against measurements give mean differences, for r²SCAN+rVV10 unless another method is named. Our marks were set beforehand. A value's is in brackets, and changes between compositions or stresses have to be within 50% of their size, with 80% going the right way.", "The polarisation by the tetragonal route, against spontaneous ones inferred from Y-doped HfO2 films: 12% off on 3 values (mark 20%). This met our marks.", "That polarisation, against √3 times the remanent one of (111) HfO2 films with Ce, Y or Zr: 2.1 times as large on 5 values (mark 20%); the changes are 46% off; 2 of 2 go the right way. This missed our marks. A remanent value counts only the part of a film that is polar and switches.", "The steepest slope of a uniform reversal's energy against its polarisation, on the route where it's least, against the coercive fields along c of (111) HfO2 films with Ce, Y or Zr: 7.7 times as large on 5 values (mark 50%). This missed our marks. Films switch by nuclei and moving walls.", "Barriers have no measured values. Other dopants weren't checked, nor the effects of vacancies or strain.", "VASP's r²SCAN+rVV10 differs by 4% on 22 barriers (of 74 meV per formula unit on average).", "In undoped crystals, on 24 barriers (of 106 meV per formula unit on average), the differences from the RPA are 5% for r²SCAN+rVV10, 7% for r²SCAN, 5% for PBEsol, 9% for LDA and 12% for HSE06.", "The free path is searched twice, the second time harder, and the lower sound one is kept. ", "Our DFT code warns that the Berry phases' mesh is coarse, but 2×2×4 k-points changed 15 polarisations by 0.3% at most.", "Another quasi-random arrangement of the dopants changed 48 uniform barriers by 11% on average, and 37 meV per formula unit at most."], "starting_state": {"r²SCAN+rVV10": {"a_b_c_A": [5.312, 5.027, 5.068], "angles_deg": [91.6, 91.1, 91.1], "volume_per_cation_site_A3": 33.82, "by_element": {"Ti": {"coordination": 5.5, "bond_A": 1.98, "bader_charge_e": 2.36}, "Hf": {"coordination": 6.5, "bond_A": 2.127, "bader_charge_e": 2.73}, "Zr": {"coordination": 6.4, "bond_A": 2.139, "bader_charge_e": 2.69}, "O": {"coordination": 3.2, "bond_A": 2.11, "bader_charge_e": -1.33}}, "mean_anion_shifts_from_fluorite_A": {"tetragonal_along_a": 0.395, "polar_along_c": 0.219, "antipolar_along_c": 0.261}, "mean_stress_in_the_plane_GPa": 4.6}, "gap_eV": {"r²SCAN+rVV10": 3.37, "HSE06": 4.65}}, "uniform_reversal": {"by the tetragonal structure": {"motion": "The threefold oxygens go back through their fluorite sites, and the same layers end polar.", "barrier_meV_per_formula_unit": {"r²SCAN+rVV10": 37.9, "r²SCAN": 33.7, "PBEsol": 36.3, "LDA": 40.1, "HSE06": 38.5}, "polarisation_uC_per_cm2": {"r²SCAN+rVV10": 42.8, "r²SCAN": 37.1, "PBEsol": 44.3, "LDA": 50.1}, "steepest_slope_as_a_field_there_and_back_MV_per_cm": {"r²SCAN+rVV10": [8.2, 8.0], "r²SCAN": [7.4, 6.2], "PBEsol": [8.7, 8.8], "LDA": [9.6, 9.3]}, "reversed_state's_energy_meV_per_formula_unit": {"r²SCAN+rVV10": 8.7, "r²SCAN": 12.5, "PBEsol": 6.8, "LDA": 4.6}, "r²SCAN+rVV10": {"band": "It began as a straight one by the undistorted tetragonal structure, since a band by way of the relaxed tetragonal minimum was higher.", "polarisation_normal_to_the_film_uC_per_cm2": 24.5, "anions'_mean_travel_against_the_cations_A": 0.467, "effective_charge_of_an_anion_over_that_travel_e": -1.94, "images": {"charge_switched_uC_per_cm2": [0.0, 6.4, 13.3, 21.0, 29.4, 36.0, 38.6, 45.6, 56.7, 65.0, 72.5, 79.1, 85.7], "energy_meV_per_formula_unit": [0.0, 5.1, 16.6, 27.5, 33.4, 34.1, 32.1, 34.1, 37.9, 34.3, 24.0, 13.3, 8.7], "largest_force_left_eV_per_A": 0.05}}, "top": {"r²SCAN+rVV10": {"a_b_c_A": [5.263, 5.068, 5.048], "angles_deg": [91.3, 91.9, 91.2], "volume_per_cation_site_A3": 33.62, "by_element": {"Ti": {"coordination": 5.0, "bond_A": 1.955, "bader_charge_e": 2.35}, "Hf": {"coordination": 6.2, "bond_A": 2.114, "bader_charge_e": 2.73}, "Zr": {"coordination": 6.0, "bond_A": 2.119, "bader_charge_e": 2.69}, "O": {"coordination": 2.9, "bond_A": 2.091, "bader_charge_e": -1.33}}, "mean_anion_shifts_from_fluorite_A": {"tetragonal_along_a": 0.355, "polar_along_c": -0.087, "antipolar_along_c": -0.107}, "mean_stress_in_the_plane_GPa": 1.8}, "gap_eV": {"r²SCAN+rVV10": 3.47, "HSE06": 4.74}}}, "with the layers changing roles": {"motion": "The spacer layers turn polar as the polar ones turn into spacers. Halfway is the Pbcn structure, or the tetragonal one where the antipolar shift vanishes.", "barrier_meV_per_formula_unit": {"r²SCAN+rVV10": 31.7, "r²SCAN": 12.8, "PBEsol": 34.5, "HSE06": 6.1}, "HSE06_along_the_band": {"about": "The r²SCAN+rVV10 top is image 4, where the start is 0. HSE06 was run on each inner image whose r²SCAN+rVV10 energy over the start is positive and exceeds 80% of HSE06's at that top, and its highest counts as its top. Its own path wasn't relaxed.", "energy_by_image_meV_per_formula_unit": {"1": -0.3, "2": 4.8, "3": 6.1, "4": 1.3, "5": -6.1, "6": -11.3, "7": -8.1, "8": -2.4, "9": 2.4, "10": 0.0, "11": -3.8}}, "polarisation_uC_per_cm2": {"r²SCAN+rVV10": 39.4, "r²SCAN": 31.7, "PBEsol": 41.8, "LDA": 47.8}, "steepest_slope_as_a_field_there_and_back_MV_per_cm": {"r²SCAN+rVV10": [8.3, 8.8], "r²SCAN": [5.3, 5.2], "PBEsol": [9.3, 8.9], "LDA": [12.4, 13.4]}, "reversed_state's_energy_meV_per_formula_unit": {"r²SCAN+rVV10": -2.0, "PBEsol": -2.3, "LDA": -1.3}, "antipolar_shift_near_halfway_A": {"r²SCAN+rVV10": 0.33, "r²SCAN": 0.34, "PBEsol": 0.33, "LDA": 0.29}, "r²SCAN+rVV10": {"polarisation_normal_to_the_film_uC_per_cm2": 22.5, "anions'_mean_travel_against_the_cations_A": 0.434, "effective_charge_of_an_anion_over_that_travel_e": -1.92, "images": {"charge_switched_uC_per_cm2": [0.0, 7.5, 14.9, 22.3, 29.2, 35.3, 40.8, 46.1, 51.0, 58.2, 65.4, 72.4, 78.8], "energy_meV_per_formula_unit": [0.0, 6.2, 19.0, 28.8, 31.9, 30.2, 28.5, 29.0, 29.6, 25.7, 14.2, 2.4, -2.0], "largest_force_left_eV_per_A": 0.04}}, "top": {"r²SCAN+rVV10": {"a_b_c_A": [5.467, 4.988, 5.128], "angles_deg": [91.3, 88.7, 89.7], "volume_per_cation_site_A3": 34.95, "by_element": {"Ti": {"coordination": 5.6, "bond_A": 1.965, "bader_charge_e": 2.38}, "Hf": {"coordination": 5.8, "bond_A": 2.087, "bader_charge_e": 2.73}, "Zr": {"coordination": 5.8, "bond_A": 2.104, "bader_charge_e": 2.7}, "O": {"coordination": 2.9, "bond_A": 2.075, "bader_charge_e": -1.34}}, "mean_anion_shifts_from_fluorite_A": {"tetragonal_along_a": 0.482, "polar_along_c": 0.064, "antipolar_along_c": 0.3}, "mean_stress_in_the_plane_GPa": 1.9}, "gap_eV": {"r²SCAN+rVV10": 3.72, "HSE06": 5.0}}}, "across the cation planes": {"motion": "The threefold oxygens go on through a plane of cations, by the Pbcm structure. That moves charge the opposite way to the other two routes.", "barrier_meV_per_formula_unit": {"r²SCAN+rVV10": 147.1, "r²SCAN": 168.0, "PBEsol": 144.2, "LDA": 136.8, "HSE06": 182.5}, "polarisation_uC_per_cm2": {"r²SCAN+rVV10": 80.7, "r²SCAN": 86.9, "PBEsol": 79.4, "LDA": 73.5}, "steepest_slope_as_a_field_there_and_back_MV_per_cm": {"r²SCAN+rVV10": [13.1, 14.2], "r²SCAN": [13.5, 14.5], "PBEsol": [13.4, 14.7], "LDA": [14.1, 16.2]}, "reversed_state's_energy_meV_per_formula_unit": {"r²SCAN+rVV10": 4.6, "r²SCAN": 4.4, "PBEsol": 4.0, "LDA": 3.2}, "r²SCAN+rVV10": {"polarisation_normal_to_the_film_uC_per_cm2": 46.2, "anions'_mean_travel_against_the_cations_A": 0.833, "effective_charge_of_an_anion_over_that_travel_e": -2.05, "images": {"charge_switched_uC_per_cm2": [0.0, 11.4, 25.1, 40.7, 60.1, 82.3, 102.4, 120.1, 135.9, 150.2, 161.4], "energy_meV_per_formula_unit": [0.0, 9.5, 40.5, 82.9, 126.2, 146.7, 129.6, 88.8, 42.3, 12.6, 4.6], "largest_force_left_eV_per_A": 0.03}}, "top": {"r²SCAN+rVV10": {"a_b_c_A": [5.3, 4.977, 5.033], "angles_deg": [92.6, 91.6, 91.8], "volume_per_cation_site_A3": 33.13, "by_element": {"Ti": {"coordination": 5.4, "bond_A": 1.98, "bader_charge_e": 2.33}, "Hf": {"coordination": 6.3, "bond_A": 2.132, "bader_charge_e": 2.72}, "Zr": {"coordination": 6.1, "bond_A": 2.138, "bader_charge_e": 2.67}, "O": {"coordination": 3.0, "bond_A": 2.099, "bader_charge_e": -1.33}}, "mean_anion_shifts_from_fluorite_A": {"tetragonal_along_a": 0.351, "polar_along_c": 0.639, "antipolar_along_c": 0.64}, "mean_stress_in_the_plane_GPa": 8.2}, "gap_eV": {"r²SCAN+rVV10": 3.34, "HSE06": 4.51}}}}, "easiest_uniform_route": {"r²SCAN+rVV10": "with the layers changing roles", "r²SCAN": "with the layers changing roles", "PBEsol": "with the layers changing roles or by the tetragonal structure (within 2 meV)", "LDA": "by the tetragonal structure", "HSE06": "with the layers changing roles"}, "lowest_free_path_found": {"search": "PET-MAD relaxed 14 paths, towards 3 reversed states. The one that was kept, by its r²SCAN+rVV10 top, began as the route by the tetragonal structure, taken as a moving front. It has 2 high summits in PET-MAD, of which r²SCAN+rVV10 refined 1.", "barrier_meV_per_formula_unit": {"r²SCAN+rVV10": 25.3, "PBEsol": 24.8, "LDA": 27.9}, "r²SCAN+rVV10": {"barrier_eV_per_cell": 0.81, "barrier_over_the_lowest_uniform_one": 0.8, "rows_of_oxygen_at_the_top": {"under a fifth of the way": 0, "on their way": 3, "over four fifths of the way": 5}}, "top": {"r²SCAN+rVV10": {"a_b_c_A": [5.282, 5.058, 5.058], "angles_deg": [91.3, 91.5, 91.1], "volume_per_cation_site_A3": 33.76, "by_element": {"Ti": {"coordination": 4.9, "bond_A": 1.939, "bader_charge_e": 2.35}, "Hf": {"coordination": 6.2, "bond_A": 2.115, "bader_charge_e": 2.73}, "Zr": {"coordination": 6.1, "bond_A": 2.125, "bader_charge_e": 2.69}, "O": {"coordination": 3.0, "bond_A": 2.091, "bader_charge_e": -1.33}}, "mean_anion_shifts_from_fluorite_A": {"tetragonal_along_a": 0.374, "polar_along_c": -0.126, "antipolar_along_c": -0.144}, "mean_stress_in_the_plane_GPa": 2.4}, "gap_eV": {"r²SCAN+rVV10": 3.6, "HSE06": 4.87}}}, "changes": {"from": "Hf0.5Zr0.5O2 with Ti on 12.5% of the cation sites, as a (111) film at 0% biaxial strain", "the barrier to uniform reversal by the tetragonal structure, in meV per formula unit": {"r²SCAN+rVV10": -13.5, "PBEsol": -14.4, "LDA": -17.3, "HSE06": -3.8, "methods_agree_on_the_sign": "yes among these, but there is no value in r²SCAN", "note": "The other case's record lists a doubt on this."}, "the barrier to uniform reversal with the layers changing roles, in meV per formula unit": {"r²SCAN": -20.1, "LDA": -18.5, "HSE06": -15.5, "methods_agree_on_the_sign": "yes"}, "the barrier to uniform reversal across the cation planes, in meV per formula unit": {"r²SCAN+rVV10": 25.8, "r²SCAN": 32.3, "PBEsol": 22.4, "LDA": 18.3, "HSE06": 34.3, "methods_agree_on_the_sign": "yes"}, "the barrier on the lowest free path found, in meV per formula unit": {"methods_agree_on_the_sign": "no", "note": "In the other case the free path's top may not be its true saddle, and HSE06's point may lie under its own top. The two paths lead to different reversed states, by different routes, which the methods can rank differently."}, "the polarisation that reverses by the tetragonal structure, in μC/cm²": {"r²SCAN+rVV10": -10.6, "r²SCAN": -12.0, "PBEsol": -10.1, "LDA": -8.1, "methods_agree_on_the_sign": "yes"}, "the polarisation that reverses across the cation planes, in μC/cm²": {"r²SCAN+rVV10": 10.9, "r²SCAN": 13.1, "PBEsol": 10.2, "LDA": 6.2, "methods_agree_on_the_sign": "yes"}}, "r²SCAN+rVV10_structure_at_the_top_with_the_layers_changing_roles": {"cell_A": [[10.932, -0.219, -0.022], [0.251, 9.973, -0.022], [0.251, -0.219, 10.251]], "fractional_positions": {"Ti": "0.0325 0.9976 0.0093; 0.2154 0.5065 0.2661; 0.5312 0.4992 0.5192; 0.4695 0.7471 0.7593", "Hf": "0.0283 0.9995 0.5098; 0.9778 0.2376 0.7535; 0.0184 0.4968 0.5097; 0.9819 0.7480 0.2568; 0.2687 0.2542 0.5146; 0.2764 0.7455 0.5062; 0.4800 0.2594 0.2699; 0.4739 0.2477 0.7601; 0.5323 0.5051 0.0026; 0.4803 0.7347 0.2510; 0.7168 0.0025 0.7634; 0.7722 0.2501 0.0077; 0.7702 0.2429 0.5096; 0.7744 0.7559 0.0184", "Zr": "0.9829 0.2364 0.2495; 0.0224 0.4978 0.0126; 0.9812 0.7508 0.7607; 0.2336 0.0082 0.2545; 0.2322 0.0089 0.7593; 0.2699 0.2650 0.0258; 0.2240 0.5068 0.7551; 0.2671 0.7451 0.0085; 0.5141 0.9993 0.0177; 0.5176 0.9953 0.5123; 0.7234 0.0065 0.2565; 0.7267 0.5014 0.2628; 0.7343 0.5105 0.7506; 0.7723 0.7539 0.5136", "O": "0.1554 0.1289 0.1164; 0.0915 0.1241 0.3669; 0.1524 0.1340 0.6213; 0.0748 0.1109 0.8669; 0.0859 0.3864 0.1670; 0.1796 0.3987 0.4197; 0.0760 0.3903 0.6681; 0.1778 0.3962 0.9181; 0.1630 0.6211 0.1236; 0.0803 0.6147 0.3610; 0.1576 0.6279 0.6107; 0.0903 0.6308 0.8727; 0.0822 0.8911 0.1621; 0.1815 0.8903 0.4152; 0.0815 0.8926 0.6683; 0.1808 0.8993 0.9216; 0.4071 0.1368 0.1225; 0.3389 0.1349 0.3673; 0.3992 0.1180 0.6207; 0.3292 0.1389 0.8707; 0.3263 0.3762 0.1904; 0.4320 0.3659 0.4394; 0.3256 0.3556 0.6777; 0.4273 0.3630 0.9255; 0.4151 0.6324 0.0947; 0.3235 0.6287 0.3418; 0.4203 0.6220 0.6027; 0.3358 0.6365 0.8493; 0.3376 0.8661 0.1597; 0.4271 0.8504 0.4152; 0.3304 0.8536 0.6683; 0.4287 0.8576 0.9065; 0.6585 0.1276 0.1125; 0.5840 0.1237 0.3679; 0.6520 0.1234 0.6173; 0.5756 0.1185 0.8657; 0.5793 0.3914 0.1637; 0.6740 0.3850 0.4172; 0.5754 0.3930 0.6687; 0.6824 0.3982 0.9158; 0.6576 0.6323 0.1202; 0.5745 0.6086 0.3670; 0.6672 0.6115 0.5989; 0.5802 0.6312 0.8492; 0.5783 0.8886 0.1714; 0.6761 0.8941 0.4220; 0.5741 0.8740 0.6718; 0.6794 0.8980 0.9291; 0.9143 0.1143 0.1003; 0.8391 0.1253 0.3586; 0.9064 0.1202 0.6073; 0.8259 0.1360 0.8513; 0.8339 0.3574 0.1672; 0.9262 0.3530 0.4168; 0.8297 0.3559 0.6663; 0.9294 0.3540 0.9180; 0.9102 0.6270 0.1139; 0.8356 0.6294 0.3633; 0.9078 0.6218 0.6208; 0.8370 0.6357 0.8670; 0.8301 0.8569 0.1806; 0.9311 0.8551 0.4239; 0.8285 0.8606 0.6778; 0.9341 0.8685 0.9312"}}, "run_times": ["tighter r²SCAN+rVV10 relaxations of the phases in our DFT code, 7 runs (96 atoms): 61 to 92 s each on 8 vCPUs (AMD EPYC 9755, Intel Xeon).", "one route's r²SCAN+rVV10 relaxations and elastic bands in our DFT code, with starts and steps from PET-MAD, 4 runs (96 atoms): 668 to 1,661 s each on 8 vCPUs (AMD EPYC 9755).", "a search for paths with PET-MAD, and its r²SCAN+rVV10 saddles in our DFT code, 2 runs (96 atoms): 1,084 to 1,361 s each on 16 vCPUs (AMD EPYC 9755, Intel Xeon 6975P-C).", "r²SCAN+rVV10 single points in our DFT code, with a search for lower electronic states and Bader charges (96 atoms): 1,898 s on 8 vCPUs (AMD EPYC 9755).", "the phases, bands and saddle relaxed again in r²SCAN, in our DFT code, with steps from PET-MAD (96 atoms): 2,482 s on 8 vCPUs (AMD EPYC 9755).", "tighter r²SCAN relaxations of the phases in our DFT code (96 atoms): 505 s on 8 vCPUs (AMD EPYC 9755).", "r²SCAN single points in our DFT code, with a search for lower electronic states (96 atoms): 1,152 s on 8 vCPUs (AMD EPYC 9755).", "the phases, bands and saddle relaxed again in PBEsol, in our DFT code, with steps from PET-MAD (96 atoms): 1,340 s on 8 vCPUs (AMD EPYC 9755).", "tighter PBEsol relaxations of the phases in our DFT code (96 atoms): 301 s on 8 vCPUs (AMD EPYC 9755).", "PBEsol single points in our DFT code, with a search for lower electronic states (96 atoms): 187 s on 8 vCPUs (AMD EPYC 9755).", "the phases, bands and saddle relaxed again in LDA, in our DFT code, with steps from PET-MAD (96 atoms): 1,759 s on 8 vCPUs (AMD EPYC 9755).", "tighter LDA relaxations of the phases in our DFT code (96 atoms): 193 s on 8 vCPUs (AMD EPYC 9755).", "LDA single points in our DFT code, with a search for lower electronic states (96 atoms): 198 s on 8 vCPUs (AMD EPYC 9755).", "HSE06 single points in our DFT code, with a search for lower electronic states, 2 runs (96 atoms): 81 to 91 s each on one H100.", "r²SCAN+rVV10 single points in our DFT code, with a search for lower electronic states and Berry phases (96 atoms): 2,391 s on 8 vCPUs (AMD EPYC 9755).", "r²SCAN single points in our DFT code, with a search for lower electronic states and Berry phases (96 atoms): 2,136 s on 8 vCPUs (AMD EPYC 9755).", "PBEsol single points in our DFT code, with a search for lower electronic states and Berry phases (96 atoms): 705 s on 8 vCPUs (AMD EPYC 9755).", "LDA single points in our DFT code, with a search for lower electronic states and Berry phases (96 atoms): 694 s on 8 vCPUs (AMD EPYC 9755)."]}